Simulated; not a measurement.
{"formula": "MgIrB", "space_group": "P6_222", "property": "plasma frequency and Fermi velocity", "method": {"name": "r²SCAN", "program": "The DFT code and BoltzTraP2 26.3.1", "known_error": "In our tests on 28 metals, its plasma frequencies missed the measured ones by 13% in the median and were mostly too high, most of all in the magnets Fe and FeSn, at 1.7 and 2.6 times the measured."}, "notes": ["BoltzTraP2 interpolated the bands from 216 irreducible k-points. The sums over the Fermi surface are at 300 K, without spin–orbit coupling. The plasma frequency is Drude's, unscreened. All electrons are taken to have one mean free path λ, which isn't calculated. Correlations that make electrons heavier are left out."], "values": {"plasma_frequency_eV": 2.02, "rms_fermi_velocity_1e5_m_per_s": 2.9, "resistivity_times_mean_free_path_1e-16_ohm_m2": 38.3, "lowest_plasma_frequency_eV": 2.0, "highest_plasma_frequency_eV": 2.04, "resistivity_times_mean_free_path_along_best_axis_1e-16_ohm_m2": 37.4, "resistivity_times_mean_free_path_along_worst_axis_1e-16_ohm_m2": 40.2}, "structure": {"cell": {"a": 5.273, "c": 9.432}, "sites": [["Mg", "3a", 0, 0, 0], ["Mg", "3d", 0.5, 0, 0.5], ["Ir", "6f", 0.5, 0, 0.2109], ["B", "6i", 0.397, 0.794, 0]], "relaxed_in": "r²SCAN", "starting_structure": "a calculated one from the Materials Project"}, "ground_state": {"method": "r²SCAN", "program": "dft", "energy_above_hull_meV_per_atom": 0, "magnetic_order": "none"}, "notes_on_the_results": {"notes": ["The plasma frequency is 2.00 eV in the ab plane and 2.04 along c, with a root mean square of 2.02. On their own k-mesh, these sums have 0.23 states per eV and atom at the Fermi level.", "The resistivity times λ is 37.4 × 10⁻¹⁶ Ω m² in the ab plane and 40.2 along c, with a harmonic mean of 38.3."]}, "run_times": {"this_property": ["r²SCAN single point with band energies, 5 runs (18 atoms, 320 k-points): from 12 s (bands at 36 k-points) to 42 s (bands at 320 k-points) on 16 vCPUs (AMD EPYC), summing to 2.2 min.", "BoltzTraP2, band interpolation and Boltzmann transport, 3 runs (18 atoms, 4 bands): from 2 s (84 irreducible k-points) to 3 s (216 irreducible k-points) on 4 vCPUs (AMD EPYC), summing to 8 s.", "Together these used 35 vCPU-minutes."]}}